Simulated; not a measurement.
{"formula": "C8H13I2NO", "space_group": "P2_1", "property": "band gap under pressure", "method": {"name": "r²SCAN+rVV10, from cells of slightly less and more volume with the shape and atoms relaxed, at 0 K", "program": "dft", "known_error": "In our tests of r²SCAN on nine mostly stiff crystals without moments, the gap's dE/d ln V was on average 1.0 eV from the measured one and its dE/dP 7 meV per GPa, though a soft crystal's error per GPa can be many times that."}, "notes": ["Its molecules, chains or layers are only weakly bound to one another, so the modulus, and any slope per GPa, is rough.", "The slopes leave out spin–orbit coupling, which can change them.", "The remaining notes are on the crystal's structure and ground state.", "In a crystal of molecules, the gap in r²SCAN+rVV10 was typically 35 to 45% narrower than by G₀W₀ in our tests.", "With spin–orbit coupling a gap in r²SCAN+rVV10 is usually too narrow, so it needn't be nearer the real one than the gap without."], "caution": "Some of these results are doubtful; see the notes after them.", "values": {"gap_slope_with_pressure_meV_per_GPa": -46.0, "gap_slope_with_log_volume_eV": 0.46, "least_direct_gap_slope_with_log_volume_eV": 0.11, "hydrostatic_bulk_modulus_GPa": 10.1}, "structure": {"cell": {"a": 8.616, "b": 7.344, "c": 9.227, "beta": 96.38}, "sites": [["C", "2a", 0.0153, 0, 0.1941], ["C", "2a", 0.1449, 0.0124, 0.3183], ["C", "2a", 0.1436, 0.5024, 0.7517], ["C", "2a", 0.2854, 0.5116, 0.8552], ["C", "2a", 0.2896, 0.5112, 0.0001], ["C", "2a", 0.3102, 0.0147, 0.275], ["C", "2a", 0.3118, 0.7936, 0.4633], ["C", "2a", 0.4077, 0.9509, 0.414], ["H", "2a", 0.0251, 0.115, 0.1204], ["H", "2a", 0.0264, 0.8766, 0.1293], ["H", "2a", 0.0805, 0.7426, 0.3726], ["H", "2a", 0.0934, 0.8874, 0.5126], ["H", "2a", 0.1264, 0.1317, 0.3853], ["H", "2a", 0.1879, 0.5047, 0.06], ["H", "2a", 0.3205, 0.9193, 0.1853], ["H", "2a", 0.3276, 0.7666, 0.5799], ["H", "2a", 0.3309, 0.6682, 0.4046], ["H", "2a", 0.3411, 0.1502, 0.2389], ["H", "2a", 0.3925, 0.5172, 0.8038], ["H", "2a", 0.4151, 0.0592, 0.4959], ["H", "2a", 0.4737, 0.409, 0.6011], ["O", "2a", 0.1562, 0.4954, 0.6207], ["N", "2a", 0.1452, 0.8501, 0.4209], ["I", "2a", 0.0712, 0.9958, 0.7639], ["I", "2a", 0.4945, 0.0193, 0.872]], "relaxed_in": "r²SCAN+rVV10", "starting_structure": "a measured one from the Crystallography Open Database"}, "ground_state": {"method": "r²SCAN+rVV10", "program": "dft", "energy_above_hull_meV_per_atom": 169, "band_gap_eV": 2.71, "band_gap_with_spin_orbit_eV": 2.47, "magnetic_order": "none"}, "notes_on_the_results": {"notes": ["With 2% less and more volume (steps of 0.02 in ln V), and the shape and atoms relaxed, the pressure changes by +0.22 and −0.19 GPa, which is a bulk modulus of 10.1 GPa. Each 1% of volume changes a by 0.04%, b by 0.50% and c by 0.46%, and the angles too.", "The r²SCAN+rVV10 gap changes by −12 meV when squeezed and by +7 meV when stretched, so dE/d ln V is 0.46 eV and dE/dP is −46.0 meV per GPa. The two sides differ, so that slope is rough.", "The least direct gap changes by −3 meV when squeezed and by +2 meV when stretched, so its dE/d ln V is 0.11 eV and its dE/dP is −11.3 meV per GPa.", "A slope of under 1 eV in the volume is within the method's error, so even its sign is unsure."]}, "run_times": {"this_property": ["r²SCAN+rVV10 relaxation in a fixed cell, 7 runs (50 atoms, 72 k-points): from 45 s (7 steps) to 3.5 min (10 steps) on 16 vCPUs, summing to 11 min.", "r²SCAN+rVV10 single point with band energies, 3 runs (50 atoms): from 30 s (3×3×3 k-mesh, bands at 46 k-points) to 49 s (16 k-points, bands at 40 k-points) on 16 vCPUs (Intel Xeon), summing to 1.9 min.", "Together these used 3.4 vCPU-hours."]}}